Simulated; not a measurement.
{"formula": "MgZn3O4", "space_group": "Pmn2_1", "property": "surface energy and band edges", "of": {"face": "(1 1 0)", "termination": "ZnO, with ZnO at 0.36 Å, ZnO at 1.07 Å and MgO at 1.42 Å beneath it as cut"}, "method": {"name": "r²SCAN on a slab, with HSE06 for the band edges that are marked so", "program": "dft", "known_error": "In our tests on ten faces, ionisation energies were on average 0.4 eV off in HSE06 and 0.8 in r²SCAN, and up to 1.1 and 1.7 too low (MgO), and seven faces' affinities 0.3 and 0.4 eV off on average, and up to 0.9 and 1.2; the surface energy is untested."}, "notes": ["The cut breaks 13.5 Zn–O (1.97 Å) bonds per nm², for the two new faces together.", "The slab is bare and stoichiometric. A learned potential (PET-OMat) chose its cut and starting positions, from which r²SCAN relaxed it, with its middle held. A reconstruction may have been missed.", "The remaining notes are on the crystal's structure and ground state.", "The gap of an oxide of Zn, Cd, In or tetravalent Sn in r²SCAN is often half the real one."], "structure": {"cell": {"a": 6.486, "b": 5.617, "c": 5.187}, "sites": [["Mg", "2a", 0, 0.1659, 0], ["Zn", "2a", 0, 0.8307, 0.4997], ["Zn", "4b", 0.2499, 0.3342, 0.5], ["O", "2a", 0, 0.1657, 0.6195], ["O", "2a", 0, 0.8339, 0.1175], ["O", "4b", 0.2487, 0.3326, 0.1178]], "relaxed_in": "r²SCAN", "starting_structure": "a calculated one from the Alexandria database", "slab": {"atoms": 80, "thickness_A": 21.2, "surface_cell": {"a": 5.19, "b": 8.58, "gamma": 90.0}}}, "values": {"surface_energy_J_per_m2": 1.19, "ionisation_energy_eV": 6.46, "electron_affinity_eV": 4.5, "ionisation_energy_hse06_eV": 7.27, "electron_affinity_hse06_eV": 4.06, "gap_at_face_eV": 1.95, "tensile_surface_stress_averaged_over_directions_N_per_m": -1.0, "outer_atoms_move_out_from_slab_middle_A": {"O": 0.0, "Zn": -0.24}}, "ground_state": {"method": "r²SCAN", "program": "dft", "energy_above_hull_meV_per_atom": 24, "magnetic_order": "none"}, "run_times": {"this_property": ["The learned potential PET-OMat, first guess at the structure, which DFT may not use (16 atoms): 10 s on 4 vCPUs (AMD EPYC).", "The learned potential PET-OMat, screening and relaxations of candidate slabs, 3 runs (at most 128 atoms): from 33 s (1 face) to 4.2 min (13 faces) on 16 vCPUs (Intel Xeon), summing to 5.9 min.", "r²SCAN relaxation in a fixed cell, 6 runs (cell with vacuum): from 16 s (32 atoms, 12 k-points, 4 steps) to 33 s (80 atoms, 8 k-points, 4 steps) on 16 vCPUs (AMD EPYC), summing to 2.3 min.", "r²SCAN single point, 7 runs: from 9 s (16 atoms, 72 k-points) to 39 s (32 atoms, 16 k-points, cell with vacuum) on 4 vCPUs (AMD EPYC), summing to 2.2 min.", "r²SCAN single point, 6 runs (cell with vacuum): from 14 s (32 atoms, 16 k-points) to 35 s (80 atoms, 12 k-points) on 16 vCPUs (AMD EPYC), summing to 2.2 min.", "r²SCAN single point with band energies, 3 runs (cell with vacuum): from 49 s (48 atoms, 16 k-points, bands at 22 k-points) to 88 s (80 atoms, 12 k-points, bands at 22 k-points) on 16 vCPUs (AMD EPYC), summing to 3.3 min.", "r²SCAN single point with band energies, 2 runs (16 atoms, bands at 1 k-point): 10 s (32 k-points) and 13 s (54 k-points) on 4 vCPUs (AMD EPYC).", "HSE06 single point with band energies (16 atoms, 54 k-points, bands at 1 k-point): 24 s on 16 vCPUs (AMD EPYC).", "HSE06 single point, 3 runs (cell with vacuum): from 2.3 min (32 atoms, 6 k-points) to 11 min (48 atoms, 6 k-points) on 16 vCPUs (AMD EPYC), summing to 18 min.", "Together these used 8.7 vCPU-hours.", "These runs were for 3 cuts of its faces together."]}}